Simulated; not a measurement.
{"formula": "RbFeF4", "space_group": "Pbcm", "property": "altermagnetism and spin splitting", "method": {"name": "r²SCAN+U (U = 2.5 eV on Fe)", "program": "dft", "known_error": "Its classing of a given order agreed with a second analysis for all 137 antiferromagnets in our tests, so it is as sure as the calculated order and structure."}, "notes": ["The remaining notes are on the crystal's structure and ground state.", "In our tests on five chlorides and bromides, the gap in r²SCAN with a U was up to 1.5 eV too narrow. We have tested no fluoride, whose gap may be several eV too narrow.", "r²SCAN+U can choose the wrong magnetic order, or give one to a crystal that really has none."], "caution": "Some of these results are doubtful; see the notes after them.", "structure": {"cell": {"a": 6.206, "b": 7.67, "c": 7.715}, "sites": [["Rb", "4d", 0.4864, 0.2053, 0.25], ["Fe", "4a", 0, 0, 0], ["F", "4c", 0.0875, 0.25, 0], ["F", "4d", 0.069, 0.514, 0.25], ["F", "8e", 0.2873, 0.5568, 0.5463]], "relaxed_in": "r²SCAN+U (U = 2.5 eV on Fe)", "starting_structure": "a measured one from the Crystallography Open Database"}, "values": {"is_altermagnet": false, "largest_spin_moment_within_a_sphere_μB": 4.01, "best_other_order_less_best_altermagnet_meV_per_magnetic_atom": -0.2}, "ground_state": {"method": "r²SCAN+U", "program": "dft", "energy_above_hull_meV_per_atom": 0, "magnetic_order": "antiferromagnetic"}, "notes_on_the_results": {"notes": ["In the calculated order, spins are opposed in all of the Fe–Fe pairs at 3.83 Å and in all at 3.86 Å. The real crystal's pattern can be another.", "It isn't an altermagnet, since a translation takes one spin's atoms to the other's, which makes the two spins' bands the same at every k-point. Of the orders that were searched, the best altermagnet lies within 0.5 meV per Fe of it, which is too close to rank. That compares the best order of each sort on the structure and k-points of the search's rougher runs, and so leaves out what each gains by relaxing."]}}